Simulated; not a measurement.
{"formula": "La3Zn2", "space_group": "P4/mmm", "property": "orbital make-up of the electronic states", "method": {"name": "r²SCAN, with Löwdin's projections of the states", "program": "our DFT code", "known_error": "In our tests on 61 crystals, our DFT code and VASP agreed within 0.05 eV on a centre and 1 point on a share nine times in ten, but another choice of orbitals often changes a share by 10 to 60% of itself, and typically moves a centre by 0.1 eV, or by 0.3 for an early metal's d and 0.7 for a metal's p."}, "notes": ["Our DFT code projects the states on free atoms' orbitals, made orthogonal by Löwdin's method, and our own script averages over energy, so counts and shares are approximate.", "A shell's centre is the mean energy of the middle 80% of its filled states, over all its element's atoms, and its marks are the means around their 10% and 90% points. Its count includes its share of the bonds, so a formally empty shell has one too.", "In our tests against measurement (in arXiv:1505.05245 and arXiv:2007.11150), r²SCAN put the d states of Zn and Cd 1.6 to 3.2 eV too high.", "Energies are from the Fermi level, and states are counted down to −12 eV, or −17 for La 5d and Zn 3d. A shell may have gaps between its marks, so its centre is a mean and needn't be a level. Weight in a distant band can pull a mark far out, and the centre too.", "Densities of states are of both spins, and are converged to about 5%, except beside narrow peaks and in dips. Those at the Fermi level are averaged over about 0.1 eV, so beside a steep edge they take in its tail.", "The rest of the states lies in shells that aren't named, such as most elements' outer s, or in no orbital, as between the atoms. Most metals' empty p shells aren't projected on, so their neighbours' counts and shares take in part of that weight.", "The d shell of La is wide enough to take in part of the neighbours' states, so its weight in the filled states and at the Fermi level can be too high.", "The f shell of La is empty in the free atom, so its count is mixed in from other states, and its weight in the filled states and at the Fermi level depends much on the projection.", "The remaining notes are on the crystal's structure and ground state.", "r²SCAN can give a metal moments that are too large, or that the real one lacks, and can choose the wrong order."], "values": {"filled_shells": {"La 5d": {"electrons_per_atom": 2.5, "centre_eV": -1.3, "lower_mark_eV": -4.1, "upper_mark_eV": -0.2}, "La 4f": {"electrons_per_atom": 0.1, "centre_eV": -0.78, "lower_mark_eV": -3.1, "upper_mark_eV": -0.1}, "Zn 3d": {"electrons_per_atom": 9.9, "centre_eV": -7.17, "lower_mark_eV": -7.2, "upper_mark_eV": -7.1}}, "states_at_the_fermi_level_per_eV_per_atom": 0.94, "mean_states_per_eV_per_atom_in_ranges_from_the_fermi_level": {"−1.5 to 0 eV": 0.97, "−0.3 to 0 eV": 1.05, "0 to 0.3 eV": 0.97, "0 to 1.5 eV": 1.13}, "shares_at_the_fermi_level_percent": {"La 5d": 77, "La 4f": 7, "Zn 3d": 1, "the rest": 15}, "states_at_the_fermi_level_per_eV_per_atom_of_its_element": {"La 5d": 1.2, "La 4f": 0.12, "Zn 3d": 0.019}}, "structure": {"cell": {"a": 3.764, "c": 20.156}, "sites": [["La", "1a", 0, 0, 0], ["La", "1d", 0.5, 0.5, 0.5], ["La", "2g", 0, 0, 0.1849], ["La", "2g", 0, 0, 0.3685], ["Zn", "2h", 0.5, 0.5, 0.0922], ["Zn", "2h", 0.5, 0.5, 0.2791]], "relaxed_in": "r²SCAN", "starting_structure": "a calculated one from the Alexandria database"}, "ground_state": {"method": "r²SCAN", "program": "our DFT code", "energy_above_hull_meV_per_atom": 6, "magnetic_order": "antiferromagnetic"}, "notes_on_the_results": {"notes": ["Within 1.5 eV of the Fermi level the density of states, per eV and atom and averaged over about 0.1 eV, is highest (1.95) at the upper end of that range. Within 1.5 eV of the Fermi level it is lowest (0.52) at +0.60 eV."]}, "run_times": {"this_property": ["Our DFT code, r²SCAN single point with density of states, 2 runs (10 atoms, 300 k-points, 1,296-point k-mesh for the density of states, spin-polarised): 3.0 to 4.2 min each on 16 vCPUs (AMD EPYC)."]}}